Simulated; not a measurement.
{"property": "adsorption energy", "adsorbate": "RuO4", "adsorbate_name": "ruthenium tetroxide", "adsorbate_formula": "O4Ru", "surface": "bare Ru(0001)", "series": ["Adsorption of compounds of Ru on bare Ru(0001), changing the ligands", "Adsorption of RuO4 on the close-packed faces of bare metals, changing the metal", "Adsorption of RuO4 on the metals, nitrides and oxides that meet in selective deposition, changing the surface", "Adsorption of RuO4 on Ru(0001), changing how the surface is ended"], "definition": "The energy of the slab with one adsorbate, less those of the relaxed clean slab and the free adsorbate, so that a negative one means binding. It has no zero-point, thermal or spin–orbit term.", "method": "Plane-wave PAW DFT, with a dipole correction and Gaussian smearing of 0.2 eV, extrapolated to none. r²SCAN+rVV10 relaxed the slabs at a cutoff of 570 eV with a shifted 2×2 mesh, and their energies are single points with a shifted 3×3 mesh. rev-vdW-DF2 and vdW-DF2 each relaxed the lowest structure and its references again, with no search of its own (so a looser form may be lower in it) and with the slab scaled to its own lattice, at 510 eV (570 for vdW-DF2). The free adsorbate is in a box, at Γ with 0.01 eV of smearing. The DFT code's cutoffs are the middle of a smooth edge, and its single points have its search for lower electronic states. The slab's runs have no spin, and that with the adsorbate was tested for a magnetic state.", "slab": "The slab was cut from the bulk crystal, with 4 atomic layers. The lowest 2 are held at the bulk's places. Its cell has 64 Ru, and one adsorbate on one side, which is 0.99 per nm².", "search": "The learned potential PET-MAD with D3 and another learned potential proposed poses from 208 starts and 48 further moves. DFT took a few steps in 12 trials, and went on to relax 3. The search was for the whole molecule, and didn't look for its reactions, whose products may lie much lower. Starts were put in contact, so a barrier may lie between the gas and a structure here.", "known_errors": "Against 16 measured energies of NH₃ and small organic molecules on Cu, Ag, Au and Pt, r²SCAN+rVV10 failed our check. It missed them by 0.22 eV on average (31% of their mean), always binding too strongly, and changes between like cases by 0.22 eV (42%). The other methods' errors in the energies were 11% in rev-vdW-DF2, 34% in vdW-DF2 and 55% in RPBE (4 cases). None of those adsorbates had Ru. Against the RPA on its own structures, on Cu, Ru, Mo and TiN, r²SCAN+rVV10 bound molecules more strongly by 0.42 eV on average (44%, in 38 cases), and atoms and radicals by 0.45 eV (12%, in 17). rev-vdW-DF2 did so by 21% and 13%. In 70 random cases, two searches that were at least as thorough as this one differed by over 0.05 eV in five (by up to 1.2 eV, or about 50%), and in a sixth only one of them found a minimum with the molecule whole. So a lower structure is missed in a few per cent or more. In 25 cases, 1.3 to 2 times the area moved the energy by 0.02 eV on average (1%), and 0.19 at most. On ten metallic faces two more held layers moved CO's and O's energies by 0.06 eV on average (2%), and by 0.13 at most.", "doubts": ["Some of these results are doubtful; see the notes after them."], "adsorption_energy_eV": {"r²SCAN+rVV10": -5.27, "rev-vdW-DF2": null, "vdW-DF2": null}, "why_null": {"rev-vdW-DF2": "It didn't keep this form in that functional. It is split into O3Ru (bonded to the surface's Ru) and O (bonded to the surface's Ru). Within the adsorbate 1 Ru–O bond opened.", "vdW-DF2": "It didn't keep this form in that functional. It is split into O3Ru (bonded to the surface's Ru) and O (bonded to the surface's Ru). Within the adsorbate 1 Ru–O bond opened."}, "lower_product_from_another_start": {"about": "So in r²SCAN+rVV10 the whole adsorbate is at best metastable. The barrier to this wasn't calculated and may be high, and other products may lie lower.", "binding": "It is split into O2Ru (bonded to the surface's Ru) and 2 × O (bonded to the surface's Ru). Within the adsorbate 2 Ru–O bonds opened.", "energy_from_the_same_zero_eV": {"r²SCAN+rVV10": -6.69, "rev-vdW-DF2": -5.96, "vdW-DF2": -5.28}}, "in_r²SCAN+rVV10": {"geometry": {"about": "A bond here is a distance within 0.4 Å of the sum of two covalent radii, or 0.3 Å with H.", "binding": "Its Ru is bonded to 1 Ru of the surface; 2 of its O are each bonded to 2 Ru of the surface; 1 of its O is bonded to 3 Ru of the surface.", "bonds_to_the_surface": {"adsorbate Ru (which had bonds to 4 O) to surface Ru": {"ang": [2.41], "bond_index_ICOBI": [0.66]}, "adsorbate O (which had bonds to 1 Ru) to surface Ru": {"ang": [2.03, 2.03, 2.05, 2.05, 2.06, 2.06, 2.17], "bond_index_ICOBI": [0.44, 0.44, 0.45, 0.45, 0.4, 0.39, 0.27]}}, "height_of_its_lowest_O_over_the_outermost_Ru_ang": 1.38, "its_most_changed_bonds_free_and_adsorbed_ang": {"Ru–O": [[1.682, 2.127], [1.682, 2.047], [1.682, 2.046], [1.682, 1.667]]}, "largest_move_in_the_slab_but_for_H_ang": {"Ru": 0.13}, "shortest_distance_to_its_periodic_images_ang": 6.81}, "parts_of_the_energy_eV": {"straining_the_slab": 0.44, "straining_the_adsorbate": 8.43, "joining_the_two_in_those_shapes": -14.14}, "rVV10's_term_within_the_whole_eV": -0.59, "bader_charges_e": {"net_on_the_adsorbate's_atoms": -1.97, "at_its_closest_bonds_before_and_after": {"adsorbate Ru (which had bonds to 4 O)": [2.42, 1.42], "adsorbate O (which had bonds to 1 Ru)": [-0.61, -0.91], "surface Ru": [-0.06, 0.0]}}, "dipole_of_the_free_adsorbate_debye": 0.0, "work_function_clean_and_covered_eV": [5.15, 5.55], "d_band_centre_of_the_clean_site_from_the_fermi_level_eV": {"Ru": -1.59}, "vibrations": {"about": "Harmonic and unscaled. The slab is fixed but for atoms bonded to the adsorbate (unless 6.5 or more times as heavy as their partner), so some modes are partly the slab's. The zero-point change is with all of it fixed. The adsorbed list has only modes with over 12% of their kinetic energy on the adsorbate. Modes against the surface are rough, and those under 100 cm⁻¹ aren't listed.", "free_per_cm": [987, 986, 986, 966, 363, 363, 363, 336, 336], "adsorbed_per_cm": [948, 513, 500, 473, 407, 395, 369, 345, 312, 294, 245, 218, 212, 198, 190, 181, 169, 168, 155, 154, 114, 104], "change_of_zero_point_energy_on_adsorption_eV": -0.04}, "other_relaxed_structures": [{"binding": "Its Ru is bonded to 1 Ru of the surface; 3 of its O are each bonded to 3 Ru of the surface.", "closest_bonds": ["adsorbate Ru (which had bonds to 4 O) to surface Ru, 2.78 Å", "adsorbate O (which had bonds to 1 Ru) to surface Ru, 2.13 Å"], "energy_from_the_same_zero_eV": -4.76}], "structure": {"about": "In Å, from the slab's nearest atom, with z along the outward normal.", "cell_ang": [[10.788, 0.0, 0.0], [-5.394, 9.343, 0.0], [0.0, 0.0, 23.0]], "adsorbate": ["Ru 1.89 -0.59 2.03", "O 0.15 -1.58 1.30", "O 2.73 -2.39 1.56", "O 0.75 1.05 1.57", "O 2.77 -0.09 3.36"], "nearest_atoms_of_the_slab": ["Ru 0.00 0.00 0.00", "Ru 1.45 -2.51 -0.01", "Ru 4.07 -2.43 0.01", "Ru 1.38 2.23 0.01", "Ru -1.32 -2.43 -0.04", "Ru 2.81 -0.04 -0.13", "Ru 2.73 -4.78 -0.10", "Ru -1.32 2.24 -0.10", "Ru 0.03 -1.66 -2.17", "Ru -2.70 -0.08 -0.10", "Ru 0.03 -4.81 -0.10", "Ru 2.75 -1.66 -2.15", "Ru 1.38 0.70 -2.15"]}}, "orbital_levels_from_the_vacuum_eV": {"about": "An empty level within 1.2 eV of the vacuum is left out.", "r²SCAN+rVV10": {"free_adsorbate": {"highest_filled": -9.23, "lowest_empty": -5.73}}}, "notes_on_the_results": {"doubts": ["It counts as whole, but has 3 Ru–O bonds stretched by over 18%, and so has gone part of the way to a reaction."]}, "runs_below": "They are those on the slab with its adsorbate, and any that ran out of memory. The references' had like inputs, and are left out with their warnings. The first steps were stopped after six on purpose, which the DFT code can call a failure.", "run_times": ["relaxations with a learned potential, and not DFT (69 atoms): 16 s on one shared H100.", "search for poses with the learned potential PET-MAD-S 1.6.0 and D3 (69 atoms): 828 s on 16 vCPUs (AMD EPYC).", "r²SCAN+rVV10 first steps from several poses in the DFT code, 4 runs (69 atoms): 203 to 574 s each on 8 vCPUs (AMD EPYC).", "r²SCAN+rVV10 relaxation, 2 runs (69 atoms): 212 to 283 s each on 8 vCPUs (AMD EPYC, Intel Xeon).", "r²SCAN+rVV10 forces at displaced structures, for vibrations, in the DFT code (69 atoms): 2,172 s on 8 vCPUs (AMD EPYC).", "r²SCAN+rVV10 single point (69 atoms): 678 s on 16 vCPUs (AMD EPYC).", "r²SCAN+rVV10 single point, 2 runs (69 atoms): 227 to 415 s each on 8 vCPUs (AMD EPYC, Intel Xeon).", "rev-vdW-DF2 relaxation, 2 runs (69 atoms): 99 to 109 s each on 8 vCPUs (AMD EPYC).", "rev-vdW-DF2 single point, 2 runs (69 atoms): 72 to 78 s each on 8 vCPUs (AMD EPYC).", "vdW-DF2 relaxation, 2 runs (69 atoms): 154 to 203 s each on 8 vCPUs (AMD EPYC).", "vdW-DF2 single point, 2 runs (69 atoms): 74 to 102 s each on 8 vCPUs (AMD EPYC)."]}